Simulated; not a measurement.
{"formula": "La3AgFe4O12", "space_group": "Pm", "property": "magnetic moments under pressure", "method": {"name": "r²SCAN+U (U = 2.5 eV on Fe), from cells of slightly less and more volume with the shape and atoms relaxed, at 0 K", "program": "dft", "known_error": "In our tests of r²SCAN on three strongly magnetic metals, the net moment's fall with pressure was within 12% of the measured one in two of them, but three times too small in YFe₂, and in 29 crystals whose d ln m/d ln V was 1 or more, another meta-GGA found no magnetic order in half, and typically differed by a factor of two in the rest."}, "notes": ["The remaining notes are on the crystal's structure and ground state.", "r²SCAN+U can choose the wrong magnetic order, or give one to a crystal that really has none."], "caution": "Some of these results are doubtful; see the notes after them.", "values": {"log_moment_slope_with_log_volume": 0.27, "hydrostatic_bulk_modulus_GPa": 172}, "structure": {"cell": {"a": 5.466, "b": 7.767, "c": 5.517, "beta": 89.45}, "sites": [["Ag", "1a", 0.0078, 0, 0.0077], ["La", "1a", 0.4984, 0, 0.4958], ["La", "1b", 0.0266, 0.5, 0.9984], ["La", "1b", 0.5218, 0.5, 0.4993], ["Fe", "2c", 0.01, 0.2434, 0.5065], ["Fe", "2c", 0.5144, 0.2431, -0.0019], ["O", "1a", 0.0052, 0, 0.5709], ["O", "1a", 0.5341, 0, 0.9364], ["O", "1b", 0.0211, 0.5, 0.4398], ["O", "1b", 0.4945, 0.5, 0.0587], ["O", "2c", 0.2512, 0.2201, 0.2448], ["O", "2c", 0.2816, 0.283, 0.7327], ["O", "2c", 0.7344, 0.2339, 0.2806], ["O", "2c", 0.7739, 0.2988, 0.7627]], "relaxed_in": "r²SCAN+U (U = 2.5 eV on Fe)", "starting_structure": "a calculated one from the Alexandria database"}, "ground_state": {"method": "r²SCAN+U", "program": "dft", "energy_above_hull_meV_per_atom": 58, "magnetic_order": "antiferromagnetic"}, "notes_on_the_results": {"notes": ["With 2% less and more volume (steps of 0.02 in ln V), and the shape and atoms relaxed, in the same magnetic order, the pressure changes by +3.60 and −3.26 GPa, which is a bulk modulus of 172 GPa. Each 1% of volume changes a by 0.33%, b by 0.40% and c by 0.27%, and the angles too.", "The integral of the spin density's size, which is 0.86 μB per atom, changes by −0.53% when squeezed and by +0.54% when stretched, so d ln m/d ln V is 0.27.", "Its elastic constants didn't settle whether the structure is mechanically stable, and these results are for it with its symmetry kept.", "The remaining notes are on the crystal's structure and ground state.", "The ground state's Fermi level lies about 0.3 eV below a gap of about 1.3 eV, with 4 holes between them for every 40 atoms.", "The crystal comes out as a metal with its U, which suits insulators: a U favours moments, and an order of charges or orbitals that would open a gap can be missed."]}, "run_times": {"this_property": ["r²SCAN+U relaxation in a fixed cell, 9 runs (40 atoms, 216 k-points, spin-polarised): from 5.0 min (3 steps) to 9.7 min (5 steps) on 16 vCPUs (AMD EPYC), summing to 65 min."]}}